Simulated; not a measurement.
{"formula": "La3YN4", "space_group": "P2/c", "property": "Bader charges", "method": {"name": "r²SCAN, with Bader's analysis of the density", "program": "our DFT code", "known_error": "In our tests on over 100 crystals, our DFT code's and VASP's mean charges of an element differed by 0.01 e in the median, and by about 0.3 e at most, in perchlorates, where our DFT code's match a calculation with all the electrons."}, "notes": ["A Bader charge is not an oxidation state: in a salt it's usually smaller, and in an alloy it also counts how the atoms share the space.", "Our own script averages the atoms' charges, and gives any maximum of the density on a bond between two like atoms of a non-metal or metalloid to those atoms."], "caution": "The crystal's structure or ground state is in some doubt; see the notes after the results.", "values": {"mean_charges_e": {"La": 1.8, "Y": 1.98, "N": -1.85}, "mean_basin_volumes_Å3": {"La": 19.6, "Y": 14.0, "N": 17.1}}, "structure": {"cell": {"a": 6.376, "b": 7.37, "c": 6.369, "beta": 109.49}, "sites": [["La", "2e", 0, 0.1224, 0.25], ["La", "2e", 0, 0.6303, 0.25], ["La", "2f", 0.5, 0.3702, 0.25], ["Y", "2f", 0.5, 0.8762, 0.25], ["N", "4g", 0.2528, 0.361, 0.5099], ["N", "4g", 0.263, 0.1232, 0.9961]], "relaxed_in": "r²SCAN", "starting_structure": "a calculated one from the Alexandria database"}, "ground_state": {"method": "r²SCAN", "program": "our DFT code", "energy_above_hull_meV_per_atom": 44, "magnetic_order": "none"}, "notes_on_the_results": {"notes": ["The remaining notes are on the crystal's structure and ground state.", "In r²SCAN, a gap as narrow as this crystal's is often half the real one, or less."]}, "run_times": {"this_property": ["Our DFT code, r²SCAN single point with Bader charges (16 atoms, 128 k-points): 9 s on 16 vCPUs (AMD EPYC)."]}}